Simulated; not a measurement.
{"formula": "GeSe", "space_group": "Pnma", "property": "point defect", "of": {"defect": "Se vacancy"}, "method": {"name": "DD-RSH-CAM supercell at one k-point, with the atoms relaxed from where r²SCAN+rVV10 left them after a search in PBEsol, and corrected for its size, with r²SCAN+rVV10's changes of energy in a larger supercell of 96 atoms", "program": "VASP 6.6.1, with our DFT code for the band gap and the permittivities, and pydefect 0.10.1 for the correction", "known_error": "Seven anion vacancies' levels were 0.2 eV from measured ones on average; those tests had no larger supercell and no relaxation in the hybrid."}, "notes": ["Charges from +2 to 0 were calculated, in a supercell of 48 atoms whose images lie 9.9 Å apart. There, at one mean-value k-point, away from Γ, VASP relaxed seven defect structures with PBEsol, and then, with r²SCAN+rVV10, the best at each charge that the defect held. A relaxation stops, often at its first step in the second functional, once it is predicted to gain under 4 meV more in the first or 8 meV in the second, and that gain is counted. One that runs out of steps may have up to 50 meV left. The size correction (after Kumagai and Oba) uses a static permittivity of 17 to 22 by axis.", "The remaining notes are on the crystal's structure and ground state.", "A real form can lie above another if it is made at high pressure or temperature. DFT can also misrank two forms, as r²SCAN puts rutile above anatase, and hcp Co above bcc."], "caution": "Some of these results are doubtful; see the notes after them.", "values": {"host_band_gap_eV": 1.35, "stable_charges": null, "transition_levels": [{"charges": "+2/0", "above_valence_band_eV": 0.53, "below_conduction_band_eV": 0.81}]}, "structure": {"cell": {"a": 10.957, "b": 3.798, "c": 4.547}, "sites": [["Ge", "4c", 0.1242, 0.25, 0.1164], ["Se", "4c", 0.3518, 0.25, 0.9896]], "relaxed_in": "r²SCAN+rVV10", "starting_structure": "a measured one from the Crystallography Open Database"}, "ground_state": {"method": "r²SCAN+rVV10", "program": "our DFT code", "energy_above_hull_meV_per_atom": 29, "magnetic_order": "none"}, "notes_on_the_results": {"notes": ["VASP then relaxed the perfect cell and three of the defect's structures in DD-RSH-CAM, on the same lattice but without dispersion forces. The perfect cell's atoms moved by up to 0.02 Å, which gained 0.07 eV, and the defect's structures were given the same moves beforehand. The valence-band top is the perfect cell's highest level, moved by r²SCAN's step from its k-point to the true top. The gap of 1.35 eV is DD-RSH-CAM's by our DFT code on r²SCAN's structure, plus the 0.04 eV by which relaxing widened it at the cell's k-point. DD-RSH-CAM's share of exact exchange falls from 100% at short range to 8% at long range, which is the inverse of the crystal's electronic permittivity, and is half way between at 0.4 Å.", "The study in r²SCAN has these doubts. A separate search, for the crystal's doping limits, found this defect lower in the first supercell, with a formation energy at the valence-band top of 2.59 eV at a charge of −1 and 3.54 eV at −2. So which charges are stable isn't settled, nor is any level or energy that this undercuts. With the Fermi level at the conduction-band bottom, Ge on Se's site and a distant vacancy of Ge together cost 2.7 eV less, so there this vacancy may turn into such a pair. The hybrid started only from its structures, so a level beside a charge of −1 and −2 isn't settled here either.", "With r²SCAN+rVV10, VASP also relaxed the states that are stable or nearly so in a larger supercell, of 96 atoms whose images lie 14.2 Å apart, and corrected them likewise. That changed their energies by +0.15 eV at +2, +0.24 eV at +1 and +0.27 eV at 0. DD-RSH-CAM wasn't run in that cell, and its energies at those charges are given the same changes.", "As the Fermi level rises through the gap, the defect's charge seems to go from +2 to 0. (+2/0) lies 0.53 eV above the valence-band top and 0.81 eV below the conduction-band bottom. It takes more than one electron at once (negative U), and there the charge +1 lies 0.20 eV higher. No negative state was found to be stable in the gap.", "Counting from the valence-band top, the study from r²SCAN+rVV10's energies, in HSE06's gap of 1.4 eV, has (+2/0) at 0.40 eV. That puts (+2/0) 0.96 eV below HSE06's conduction-band bottom.", "At a charge of +2, its 3 nearest Ge (at first 2.54 Å away) move by 0.5 to 0.8 Å outwards. At a charge of 0, its 3 nearest Ge (at first 2.54 Å away) move by up to 0.6 Å outwards and 0.8 Å inwards.", "The defect's own relaxation in DD-RSH-CAM gained 0.02 eV at +2, 0.02 eV at +1 and 0.02 eV at 0.", "The following capture's numbers are only for information, and aren't settled, since one of its two states isn't counted as stable. At a charge of +1 the defect can capture a hole from the valence-band top, which frees 0.73 eV. The atoms then move, by 8.7 amu^½ Å in mass-weighted distance, and give 0.49 eV to phonons, so the emission peaks at 0.25 eV. Of that relaxation, 0.09 eV is the correction for the cell's size, mostly for the ions' polarisation beyond it. The motion and its forces are only those within the cell. By the forces that set off that motion, the phonons' mean energy is 10 meV, and so the Huang–Rhys factor is 47. That makes the band 0.17 eV wide at half its height in the cold, and 0.38 eV at 300 K. The two states' parabolas cross 0.03 eV up, which is the classical barrier to capture without light. Any error in DD-RSH-CAM's gap passes into these energies. This capture is at the level (+2/+1), 0.73 eV above the valence-band top and 0.61 eV below the conduction-band bottom. That isn't among the levels above, since the state at a charge of +1 misses being stable by 0.20 eV where it comes nearest. In that state, with one unpaired electron and 64% of the atoms' spin on two Ge, its 3 nearest Ge (at first 2.54 Å away) move by up to 0.9 Å outwards and 0.3 Å inwards.", "No run was made at a negative charge, since the search stops where PBEsol shows no level of the defect's own for more electrons, so such a state isn't ruled out.", "The remaining notes are on the crystal's structure and ground state.", "The crystal lies 29 meV per atom above another structure of this formula, one from Alexandria in space group R-3m.", "At its size, the gap in r²SCAN+rVV10 is typically 20 to 40% too narrow, by our tests, and can be under half the real one."]}, "run_times": {"this_property": ["Our DFT code, r²SCAN DFPT permittivity and Born charges with their ground state (8 atoms, 120 k-points, 576-point k-mesh for the density and further k-points of its own for the field's response): 5.0 min on 4 vCPUs (Intel Xeon 6975P-C).", "Our DFT code, RPA@r²SCAN dielectric matrix at one q-point with its ground state (8 atoms, 4 k-points, 789 empty bands, 150 eV screening cutoff): 10 s on 16 vCPUs (AMD EPYC).", "Our DFT code, DD-RSH-CAM single point (8 atoms, 108 k-points): 59 s on 16 vCPUs (AMD EPYC 9R45).", "Our DFT code, DD-RSH-CAM's screened stand-in single point with band energies (8 atoms, 108 k-points, bands at 6 k-points): 85 s on 16 vCPUs (AMD EPYC).", "Our DFT code, r²SCAN single point, 2 runs (8 atoms): 8 s (60 k-points) and 13 s (210 k-points) on 4 vCPUs (AMD EPYC).", "Our DFT code, r²SCAN single point with band energies, 3 runs (8 atoms): from 5 s (120 k-points, bands at 4 k-points) to 14 s (60 k-points, bands at 84 k-points) on 4 vCPUs (AMD EPYC), summing to 28 s.", "Our DFT code, HSE06 single point with band energies (8 atoms, 108 k-points, bands at 6 k-points): 1.9 min on 16 vCPUs (AMD EPYC).", "Our DFT code, r²SCAN DFPT Γ-point phonons, permittivity and Born charges with their ground state (8 atoms, 120 k-points, 576-point k-mesh for the density and further k-points of its own for the field's response): 93 s on 16 vCPUs (AMD EPYC).", "pydefect, finite-size charge corrections, 12 runs: 2 to 3 s each on 4 vCPUs, summing to 25 s.", "Its runs, timed or not, include those on the perfect crystal, and the semilocal search for the defect's structures."]}}